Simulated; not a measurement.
{"title": "Infrared bands of the groups that end amorphous SiO₂ with 4.1 OH per nm²", "sort": "a face's ending", "surface": "amorphous SiO₂ with 4.1 OH per nm²", "series": [{"series": "faces that are ended with OH", "what_changes": "the surface", "here": "amorphous SiO₂ with 4.1 OH per nm²"}], "method": {"structures": "The slab was cut from a glass that the learned potential PET-MAD-S 1.6 quenched from the melt, and that r²SCAN+rVV10 relaxed to zero stress. Its lower part is held, and the cut bonds there are capped with H or OH. That potential chose which silanols to condense, and annealed the top, and r²SCAN+rVV10 then chose among several forms. This is one patch of 1.5 nm² of one glass, whose sites differ from each other and from other patches'. It has strained small rings, and hollows about 5 Å deep. r²SCAN+rVV10 in our DFT code relaxed the slab. The periodic cell is 12.05 by 12.04 Å at 91°, with about 10 Å of vacuum along z. For this record each method relaxed all but the 34 held atoms again, in that same cell, by our quasi-Newton optimiser on VASP's forces, to 0.015 eV/Å unless a doubt says otherwise.", "dft": "Plane-wave PAW DFT in VASP 6.6.1, with a cutoff of 520 eV, the Γ point alone, Gaussian smearing of 0.01 eV, a dipole correction, and no spin unless a note says so. A value is r²SCAN+rVV10's unless it names another method.", "vibrations": "Each method's force constants are from central differences of its forces, at ±0.03 Å, or ±0.015 Å for an H on C, N, O, F or another H. Only the atoms whose positions are listed move: the top's ending groups, and usually the atoms that hold them. The others are held in place, and atoms that a translation of the slab relates share their constants.", "bands": "A band gathers nearby modes with one assignment, and gives their summed intensity and their mean wavenumber, weighted by the intensities of r²SCAN+rVV10's modes. Another method's modes, and those with every moving H replaced by D, are matched by overlap, and left out where that is poor. Modes under 300 cm⁻¹ aren't given, nor the slab's own, nor most that are dark because like groups move out of phase. A band's coupling is the kinetic energy that the held neighbours would have as free masses, as a share of its own. It's stated from 4%, where the band is less sure, and the band is left out from 8%, or from 30% for a ligand's own motion. Some that are given still lie among the slab's own phonons, and would mix with them.", "assignments": "Our code makes the assignments, by each bond's share of the potential energy and the bends' kinetic energies. Shares are rough for bends, and for bonds in a ring or a bridge, so a name with a share under half is unsure too. “On” lists a group's bonded neighbours, and a dash says nothing of a bond's order. Symmetric and antisymmetric compare a bridge's bonds to like atoms, and otherwise the like bonds of the atom that is named first. A skeletal bend changes the directions of the named atom's bonds to heavy atoms. Its share is scaled down above 1100 cm⁻¹, where such motion is mostly recoil. A group is called hydrogen-bonded if its H points towards a C, N, O or F within 2.2 Å, and weakly so within 2.6 Å. Those limits are 2.3 and 2.9 Å for a heavier chalcogen or halogen, and 1.8 and 2.05 Å for a hydride. A force constant is the Cartesian one between the bond's two atoms, along the bond, and not a valence one.", "intensities": "An intensity is the usual double-harmonic one, per mole of cells, for only the named directions of the field. The normal one is from the slope of the whole cell's dipole, so it includes the slab's screening, and is that for a field in the vacuum. The in-plane one sums both directions, from PBEsol's Born charges by perturbation theory, with no dipole correction. These are rough on so few k-points, and what their sum misses zero by is taken off the slab's own heavy atoms. ", "anharmonicity": "“With anharmonicity” is an estimate for stretches of H, which takes each bond as a Morse oscillator whose exponent is from DFT's forces at ±0.06 Å, with one exponent for all of a carbon's H. It's rough for hydrogen-bonded groups."}, "known_errors": ["Against 27 measured bands of groups on oxides and nitrides, mostly as powders or films, r²SCAN+rVV10's wavenumbers (with anharmonicity for stretches of H, and otherwise harmonic) are a median 1.5% off, or 27 cm⁻¹, with 11 too high. 25 are within 6%, and the worst is 9% off. Of 24 differences of 20 cm⁻¹ or more between like bands, 19 have the right sign, and their median error is 60%. 2 more measured bands couldn't be matched with a calculated one. 1 hadn't finished, and couldn't turn the verdict. That missed our marks, which were a median of 2.5%, nine in ten within 6%, four signs in five, and differences to 50%.", "Intensities weren't checked on surfaces. In 21 measured bands of 8 small gases, r²SCAN+rVV10's are a median 18% off, and lie between 0.7 and 1.6 times the measured ones, which are themselves unsure by 10 to 20%.", "On 10 structures, letting one more shell of atoms move moved the bands above 1200 cm⁻¹ by a median of under 0.1% (at most 0.9%), and moved or split the lower ones by a median 0.7% (at most 7.4%). The former's intensities of over 10 km/mol changed by a median of under 1% (at most 87%).", "On 10 structures, a cutoff of 800 eV with finer grids (or on a metal a finer k-mesh and semicore shells) moved the bands above 1200 cm⁻¹ by a median 0.4% (at most 0.9%), and moved or split the lower ones by a median 0.2% (at most 2.1%). The former's intensities of over 10 km/mol changed by a median 3% (at most 25%).", "Wavenumbers are unscaled, and are for this one structure at rest, with its periodic images moving in phase. Overtones, Fermi resonances, line widths, temperature, other conformers and sites, and coupling to groups that are held are all left out."], "on_this_surface": {"moving_atoms": "Si₅H₆O₆", "modes_given": "18 of 51", "bands": [{"assignment": "O–H stretch of OH on Si", "at": "O92 O100", "modes": 2, "harmonic_per_cm": {"r²SCAN+rVV10": 3846, "rev-vdW-DF2": 3716, "PBEsol": 3742, "HSE06-D3(BJ)": 3901}, "range_per_cm": [3837, 3860], "by_field_per_cm": {"normal": 3858, "in_plane": 3840}, "with_anharmonicity_per_cm": 3660, "harmonic_with_D_per_cm": 2801, "normal_intensity_km_per_mol": {"r²SCAN+rVV10": 65, "rev-vdW-DF2": 61, "PBEsol": 67, "HSE06-D3(BJ)": 74}, "in_plane_intensity_km_per_mol": {"PBEsol": 150}, "bond_Å": {"r²SCAN+rVV10": 0.959, "rev-vdW-DF2": 0.97, "PBEsol": 0.97, "HSE06-D3(BJ)": 0.957}, "force_constant_eV_per_Å2": 50.8}, {"assignment": "O–H stretch of weakly hydrogen-bonded OH on Si", "at": "O90", "modes": 1, "harmonic_per_cm": {"r²SCAN+rVV10": 3748, "rev-vdW-DF2": 3609, "PBEsol": 3610, "HSE06-D3(BJ)": 3822}, "with_anharmonicity_per_cm": 3556, "harmonic_with_D_per_cm": 2729, "normal_intensity_km_per_mol": {"r²SCAN+rVV10": 6.9, "rev-vdW-DF2": 7.7, "PBEsol": 8.3, "HSE06-D3(BJ)": 4.9}, "in_plane_intensity_km_per_mol": {"PBEsol": 280}, "bond_Å": {"r²SCAN+rVV10": 0.966, "rev-vdW-DF2": 0.977, "PBEsol": 0.978, "HSE06-D3(BJ)": 0.961}, "force_constant_eV_per_Å2": 48.0, "hydrogen_bond": "2.37 Å from H to O"}, {"assignment": "O–H stretch of hydrogen-bonded OH on Si", "at": "O94 O96", "modes": 2, "harmonic_per_cm": {"r²SCAN+rVV10": 3611, "rev-vdW-DF2": 3450, "PBEsol": 3381, "HSE06-D3(BJ)": 3670}, "range_per_cm": [3605, 3619], "by_field_per_cm": {"normal": 3606, "in_plane": 3611}, "with_anharmonicity_per_cm": 3394, "harmonic_with_D_per_cm": 2631, "normal_intensity_km_per_mol": {"r²SCAN+rVV10": 22, "rev-vdW-DF2": 21, "PBEsol": 24, "HSE06-D3(BJ)": 20}, "in_plane_intensity_km_per_mol": {"PBEsol": 1900}, "bond_Å": {"r²SCAN+rVV10": 0.971, "rev-vdW-DF2": 0.984, "PBEsol": 0.989, "HSE06-D3(BJ)": 0.968}, "force_constant_eV_per_Å2": 45.0, "hydrogen_bond": "1.92 Å from H to O"}, {"assignment": "O–H stretch of hydrogen-bonded OH on Si", "at": "O98", "modes": 1, "harmonic_per_cm": {"r²SCAN+rVV10": 3443, "rev-vdW-DF2": 3288, "PBEsol": 3168, "HSE06-D3(BJ)": 3505}, "with_anharmonicity_per_cm": 3196, "harmonic_with_D_per_cm": 2510, "normal_intensity_km_per_mol": {"r²SCAN+rVV10": 0.2, "rev-vdW-DF2": 0.1, "PBEsol": 0.2, "HSE06-D3(BJ)": 0.1}, "in_plane_intensity_km_per_mol": {"PBEsol": 2700}, "bond_Å": {"r²SCAN+rVV10": 0.978, "rev-vdW-DF2": 0.991, "PBEsol": 1.0, "HSE06-D3(BJ)": 0.975}, "force_constant_eV_per_Å2": 41.0, "hydrogen_bond": "1.68 Å from H to O"}, {"assignment": "bend of OH on Si", "at": "O96", "modes": 1, "harmonic_per_cm": {"r²SCAN+rVV10": 1143, "rev-vdW-DF2": 1143, "PBEsol": 1176, "HSE06-D3(BJ)": 1153}, "harmonic_with_D_per_cm": 831, "normal_intensity_km_per_mol": {"r²SCAN+rVV10": 30, "rev-vdW-DF2": 24, "PBEsol": 23, "HSE06-D3(BJ)": 30}, "in_plane_intensity_km_per_mol": {"PBEsol": 200}}, {"assignment": "Si–O stretch of OH on Si", "at": "O98", "share_percent": 35, "mixed_with": "antisymmetric Si–O stretch of OH on Si (23%); bend of OH on Si (22%)", "modes": 1, "harmonic_per_cm": {"r²SCAN+rVV10": 1063, "rev-vdW-DF2": 1044, "PBEsol": 1059, "HSE06-D3(BJ)": 1070}, "harmonic_with_D_per_cm": 1029, "normal_intensity_km_per_mol": {"r²SCAN+rVV10": 7.2, "rev-vdW-DF2": 0.2, "PBEsol": 0.0, "HSE06-D3(BJ)": 5.2}, "in_plane_intensity_km_per_mol": {"PBEsol": 11}, "bond_Å": {"r²SCAN+rVV10": 1.594, "rev-vdW-DF2": 1.605, "PBEsol": 1.6, "HSE06-D3(BJ)": 1.593}, "force_constant_eV_per_Å2": 32.4}, {"assignment": "bend of OH on Si", "at": "O90 O98", "share_percent": 49, "mixed_with": "Si–O stretch of OH on Si (31%)", "modes": 2, "harmonic_per_cm": {"r²SCAN+rVV10": 991, "rev-vdW-DF2": 971, "PBEsol": 983, "HSE06-D3(BJ)": 996}, "range_per_cm": [985, 997], "by_field_per_cm": {"normal": 995, "in_plane": 987}, "normal_intensity_km_per_mol": {"r²SCAN+rVV10": 250, "rev-vdW-DF2": 220, "PBEsol": 200, "HSE06-D3(BJ)": 260}, "in_plane_intensity_km_per_mol": {"PBEsol": 380}}, {"assignment": "Si–O stretch of OH on Si", "at": "O90 O92 O100", "share_percent": 60, "mixed_with": "motion of the slab's own bonds (17%)", "modes": 3, "harmonic_per_cm": {"r²SCAN+rVV10": 930, "rev-vdW-DF2": 908, "PBEsol": 914, "HSE06-D3(BJ)": 937}, "range_per_cm": [926, 962], "by_field_per_cm": {"normal": 949, "in_plane": 929}, "harmonic_with_D_per_cm": 921, "normal_intensity_km_per_mol": {"r²SCAN+rVV10": 50, "rev-vdW-DF2": 50, "PBEsol": 64, "HSE06-D3(BJ)": 63}, "in_plane_intensity_km_per_mol": {"PBEsol": 690}, "bond_Å": {"r²SCAN+rVV10": 1.626, "rev-vdW-DF2": 1.64, "PBEsol": 1.637, "HSE06-D3(BJ)": 1.624}, "force_constant_eV_per_Å2": 27.1}, {"assignment": "symmetric Si–O stretch of OH on Si", "at": "O96", "share_percent": 58, "mixed_with": "Si–O stretch of OH on Si (26%)", "modes": 1, "harmonic_per_cm": {"r²SCAN+rVV10": 904, "rev-vdW-DF2": 872, "PBEsol": 876, "HSE06-D3(BJ)": 911}, "normal_intensity_km_per_mol": {"r²SCAN+rVV10": 31, "rev-vdW-DF2": 21, "PBEsol": 12, "HSE06-D3(BJ)": 27}, "in_plane_intensity_km_per_mol": {"PBEsol": 3.7}, "bond_Å": {"r²SCAN+rVV10": 1.621, "rev-vdW-DF2": 1.634, "PBEsol": 1.633, "HSE06-D3(BJ)": 1.62}, "force_constant_eV_per_Å2": 27.2}, {"assignment": "bend of OH on Si", "at": "O92 O94 O100", "share_percent": 59, "mixed_with": "Si–O stretch of OH on Si (19%); motion of the slab's own bonds (18%)", "coupling_percent": 5, "modes": 3, "harmonic_per_cm": {"r²SCAN+rVV10": 857, "rev-vdW-DF2": 837, "PBEsol": 836, "HSE06-D3(BJ)": 859}, "range_per_cm": [838, 894], "by_field_per_cm": {"normal": 871, "in_plane": 854}, "normal_intensity_km_per_mol": {"r²SCAN+rVV10": 120, "rev-vdW-DF2": 120, "PBEsol": 110, "HSE06-D3(BJ)": 120}, "in_plane_intensity_km_per_mol": {"PBEsol": 750}}], "strongest_left_out_for_their_coupling": ["torsion of OH on Si", "skeletal bend at Si on four O"], "agreement": "rev-vdW-DF2's wavenumbers lie a mean 2.7% below r²SCAN+rVV10's, and it agrees on the order of 19 of 19 pairs of bands 20 to 200 cm⁻¹ apart. PBEsol's wavenumbers lie a mean 2.4% below r²SCAN+rVV10's, and it agrees on the order of 19 of 19 pairs of bands 20 to 200 cm⁻¹ apart. HSE06-D3(BJ)'s wavenumbers lie a mean 1.0% above r²SCAN+rVV10's, and it agrees on the order of 19 of 19 pairs of bands 20 to 200 cm⁻¹ apart.", "positions_Å": "Si69 5.95 11.28 13.13; Si71 10.13 12.74 13.22; Si72 8.05 18.50 13.48; Si74 7.21 13.89 13.63; Si79 11.01 18.64 13.58; O90 7.14 10.27 13.60; H91 8.01 10.41 13.22; O92 11.09 13.00 14.50; H93 10.99 12.45 15.27; O94 6.93 19.45 14.12; H95 6.85 20.39 13.88; O96 8.16 17.15 14.38; H97 9.07 16.97 14.68; O98 7.14 14.80 14.94; H99 7.35 15.74 14.82; O100 10.92 17.35 14.58; H101 11.65 16.73 14.65"}, "run_times": ["r²SCAN+rVV10 relaxation in VASP, after a rough warm-up in PBEsol (101 atoms): 828 s on 32 vCPUs (AMD EPYC).", "r²SCAN+rVV10 force constants and dipole derivatives by finite differences in VASP, after a rough warm-up in PBEsol, 5 runs (101 atoms): 4,013 to 5,314 s each on 32 vCPUs (AMD EPYC, Intel Xeon).", "rev-vdW-DF2 relaxation in VASP, after a rough warm-up in PBEsol (101 atoms): 1,294 s on 16 vCPUs (AMD EPYC).", "rev-vdW-DF2 force constants and dipole derivatives by finite differences in VASP, after a rough warm-up in PBEsol, 3 runs (101 atoms): 1,632 to 6,832 s each on 16 vCPUs (Intel Xeon).", "PBEsol relaxation in VASP, after a rough warm-up in PBEsol (101 atoms): 1,063 s on 16 vCPUs (AMD EPYC).", "PBEsol force constants and dipole derivatives by finite differences in VASP, after a rough warm-up in PBEsol, 3 runs (101 atoms): 734 to 3,600 s each on 16 vCPUs (AMD EPYC, Intel Xeon).", "PBEsol Born charges by perturbation theory in VASP, after a rough warm-up in PBEsol (101 atoms): 1,181 s on 16 vCPUs (AMD EPYC).", "HSE06-D3(BJ) relaxation in VASP, after a rough warm-up in PBEsol (101 atoms): 8,276 s on 32 vCPUs (AMD EPYC).", "HSE06-D3(BJ) force constants and dipole derivatives by finite differences in VASP, after a rough warm-up in PBEsol, 9 runs (101 atoms): 3,333 to 8,713 s each on 32 vCPUs (AMD EPYC, Intel Xeon)."]}